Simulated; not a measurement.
{"formula": "YRhIn", "space_group": "Pnma", "property": "Bader charges", "method": {"name": "r²SCAN, with Bader's analysis of the density", "program": "our DFT code", "known_error": "In our tests on over 100 crystals, our DFT code's and VASP's mean charges of an element differed by 0.01 e in the median, and by about 0.3 e at most, in perchlorates, where our DFT code's match a calculation with all the electrons."}, "notes": ["A Bader charge is not an oxidation state: in a salt it's usually smaller, and in an alloy it also counts how the atoms share the space.", "Our own script averages the atoms' charges, and gives any maximum of the density on a bond between two like atoms of a non-metal or metalloid to those atoms.", "Electrons between the atoms, as in an electride, count as an atom's unless the density has a maximum there."], "structure": {"cell": {"a": 7.028, "b": 4.27, "c": 8.446}, "sites": [["Y", "4c", 0.0378, 0.25, 0.1771], ["Rh", "4c", 0.2488, 0.25, 0.8719], ["In", "4c", 0.1419, 0.25, 0.5608]], "relaxed_in": "r²SCAN", "starting_structure": "a calculated one from the Alexandria database"}, "values": {"mean_charges_e": {"Y": 1.66, "Rh": -1.58, "In": -0.08}, "mean_basin_volumes_Å3": {"Y": 15.8, "Rh": 25.8, "In": 21.7}}, "ground_state": {"method": "r²SCAN", "program": "our DFT code", "energy_above_hull_meV_per_atom": 0, "magnetic_order": "none"}, "run_times": {"this_property": ["Our DFT code, r²SCAN single point with Bader charges (12 atoms, 320 k-points): 33 s on 4 vCPUs (Intel Xeon)."]}}